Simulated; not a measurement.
{"formula": "PdIrTeO6", "space_group": "P-31c", "property": "relaxed structure and formation energy", "method": {"name": "r²SCAN", "program": "The DFT code, and the DFT code for spin–orbit coupling, in r²SCAN's locally collinear form", "known_error": "On oxides and halides in our tests, it missed measured formation enthalpies by 0.07 eV per atom and volumes by 1% on average. Its competing phases and elements may have used any of our builds. Put on one zero, their energies agreed within 0.13 meV per atom in nine of ten, but about one magnetic run in fifty ended in another state."}, "notes": ["A learned potential took the relaxation's first steps, and DFT finished it. No distortion of lower symmetry was looked for, except any that an order of spins or orbitals brings, so the crystal may be unstable against one.", "The hull is built from a list of measured and predicted phases of these elements, in the same method. Most of those were relaxed by a learned potential and then loosely by DFT, which in a few left the potential's cell as it was.", "In our tests the cohesive energies of 22 transition metals missed by 0.4 eV per atom on average, and a compound carries its elements' errors in proportion.", "The states at the Fermi level are averaged over about 0.1 eV.", "The formation energy is relative to fcc Pd (ferromagnetic in r²SCAN, unlike the real metal; the moments lower that metal by about 10 meV per Pd atom), fcc Ir, trigonal Te and O₂ molecules.", "Our list of phases has no other structure of this formula, so none was compared.", "Without a U, r²SCAN can turn an insulating oxide or halide with moments into a metal.", "r²SCAN can give a metal moments that are too large, or that the real one lacks, and can choose the wrong order."], "values": {"formation_energy_eV_per_atom": -0.775, "energy_above_hull_meV_per_atom": 86, "cohesive_energy_eV_per_atom": 4.17, "band_gap_eV": 0.0, "states_at_fermi_level_per_eV_per_atom": 0.34, "unenhanced_sommerfeld_coefficient_mJ_per_K2_per_mol_of_atoms": 0.79, "density_g_per_cm3": 8.21, "volume_Å3_per_atom": 11.74, "magnetic_order": "ferrimagnetic", "kind_of_order_is_decided_in_this_method": true, "net_moment_μB_per_formula_unit": 1.0, "formation_energy_with_spin_orbit_eV_per_atom": -0.784, "band_gap_with_spin_orbit_eV": 0.0, "states_at_fermi_level_with_spin_orbit_per_eV_per_atom": 0.1, "dimensions_of_bonding": 3, "is_polar": false, "nearest_neighbours_Å": {"Te–O": 1.96, "Ir–O": 1.99, "Pd–O": 2.22}, "neighbours": {"Pd": "6 O at 2.22 Å [PdO₆ octahedron, angles 86 to 94°]", "Ir": "6 O at 1.99 Å [IrO₆ octahedron, angles 81 to 94°]", "Te": "6 O at 1.96 Å [TeO₆ octahedron, angles 82 to 93°]", "O": "1 Te at 1.96 Å, 1 Ir at 1.99 Å and 1 Pd at 2.22 Å"}, "shortest_distances_of_other_pairs_Å": {"Pd–Ir": 3.76}, "lowest_mixture_of_other_formulas": [{"formula": "TeO3", "space_group": "R-3c", "share_of_atoms": 0.444, "formation_energy_eV_per_atom": -0.932, "structure_is_from": "the Materials Project"}, {"formula": "IrO2", "space_group": "P4_2/mnm", "share_of_atoms": 0.333, "formation_energy_eV_per_atom": -0.949, "structure_is_from": "the Materials Project"}, {"formula": "PdO", "space_group": "P4_2/mmc", "share_of_atoms": 0.222, "formation_energy_eV_per_atom": -0.586, "structure_is_from": "the Materials Project"}], "energy_above_that_mixture_meV_per_atom": 86}, "structure": {"cell": {"a": 5.199, "c": 9.028}, "sites": [["Pd", "2b", 0, 0, 0], ["Ir", "2c", "1/3", "2/3", 0.25], ["Te", "2d", "2/3", "1/3", 0.25], ["O", "12i", -0.0039, 0.3583, 0.1322]], "relaxed_in": "r²SCAN", "before_relaxation": {"source": "a calculated one from the Alexandria database", "space_group": "P-31c", "cell": {"a": 5.264, "c": 9.123}, "sites": [["Pd", "2b", 0, 0, 0], ["Ir", "2c", "1/3", "2/3", 0.25], ["Te", "2d", "2/3", "1/3", 0.25], ["O", "12i", 0.0022, 0.36, 0.1307]]}}, "notes_on_the_results": {"notes": ["The values with spin–orbit coupling rest on a further run, with no atom moved and the spins started along c. All the others leave it out. The states vary steeply with energy near the Fermi level, so their average can be far from the density at that level itself.", "With spin–orbit coupling, Ir's spin density can point many ways within each atom, and r²SCAN has no unique form for that. The run with it takes the locally collinear form, which follows the spin's direction at each point. The gap and Ir's spin can depend strongly on that choice, and on the code. The projected form, which is the DFT code's default and takes only the spin along one axis, tends to give narrower gaps, and the multicollinear form wider ones. None is known to be the most accurate. We haven't tested this form's energies or densities of states against another code.", "Through its 6 O, Pd shares corners with 6 Ir and 6 Te. Through its 6 O, Ir shares edges with 3 Te, and corners with 6 Pd. Through its 6 O, Te shares edges with 3 Ir, and corners with 6 Pd."]}, "run_times": {"relaxation_and_ground_state": ["The learned potential PET-MAD, first guess at the structure, which DFT may not use (18 atoms): 12 s on 4 vCPUs (AMD EPYC).", "r²SCAN single point, 3 runs (18 atoms): from 15 s (196 k-points, light settings) to 23 s (144 k-points, spin-polarised, light settings) on 4 vCPUs (AMD EPYC), summing to 55 s.", "r²SCAN single point, 25 runs (spin-polarised): from 8 s (18 atoms, 192 k-points, light settings) to 3.6 min (72 atoms, 192 k-points) on 16 vCPUs, summing to 14 min.", "r²SCAN relaxation, 11 runs (spin-polarised): from 17 s (18 atoms, 245 k-points, 6 steps) to 8.3 min (36 atoms, 80 k-points, 22 steps) on 16 vCPUs, summing to 24 min.", "r²SCAN single point with band energies, 3 runs (18 atoms, 432 k-points, spin-polarised): from 22 s (bands at 15 k-points) to 65 s (bands at 324 k-points) on 16 vCPUs (AMD EPYC), summing to 2.2 min.", "r²SCAN single point (18 atoms, 108 k-points, with the density of states on a finer mesh, spin-polarised): 5.6 min on 4 vCPUs (Intel Xeon).", "r²SCAN+SOC single point (18 atoms, 108 k-points, with the density of states on a finer mesh): 60 min on 4 vCPUs (Intel Xeon).", "Together these used 15 vCPU-hours."]}}